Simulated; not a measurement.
{"formula": "KCuRuF6", "space_group": "C2", "property": "refractive index and optical absorption", "method": {"name": "r²SCAN by independent particles, moved to HSE06's gap, without excitons, local fields, phonons or spin–orbit coupling", "program": "dft", "known_error": "We have no test on magnets, and in our tests on 54 other crystals with direct gaps over 1.2 eV, it missed the refractive index measured below the gap by 3% on average."}, "notes": ["The onsets share the error of HSE06's gap. In our tests on 44 magnetic insulators of 3d metals, HSE06 missed the measured gap, mostly an edge of absorption, by 0.7 eV on average, and was usually too wide.", "Coordinates of k are in the reciprocal axes of the conventional cell.", "The remaining notes are on the crystal's structure and ground state.", "r²SCAN can choose the wrong magnetic order, or give one to a crystal that really has none."], "caution": "Some of these results are doubtful; see the notes after them.", "structure": {"cell": {"a": 5.593, "b": 8.99, "c": 5.693, "beta": 92.37}, "sites": [["K", "2a", 0, 0, 0], ["Cu", "2b", 0, 0.6849, 0.5], ["Ru", "2b", 0, 0.3458, 0.5], ["F", "4c", 0.1344, 0.5169, 0.6899], ["F", "4c", 0.1537, 0.2016, 0.7088], ["F", "4c", 0.1891, 0.8354, 0.6684]], "relaxed_in": "r²SCAN", "starting_structure": "a calculated one from the Alexandria database"}, "values": {"refractive_index_at_long_wavelengths": 1.73, "electronic_permittivity": 3.02, "refractive_index_at_589_nm": 2.47, "refractive_index_at_589_nm_by_polarisation": {"along c": 1.51, "along b": 2.11, "along a": 3.77}, "birefringence_at_long_wavelengths": 0.511, "birefringence_at_589_nm": 2.261, "abbe_number": null, "onset_of_direct_absorption_at_1_per_μm_eV": 2.26, "onset_above_band_gap_eV": 0.01, "onset_of_direct_absorption_at_10_per_μm_eV": 2.26, "direct_absorption_at_589_nm_per_μm": 0, "efficiency_of_an_ideal_solar_cell_0.5_μm_thick_by_direct_absorption_percent": 8.9}, "ground_state": {"method": "r²SCAN", "program": "dft", "energy_above_hull_meV_per_atom": 52, "magnetic_order": "ferromagnetic", "kind_of_order_is_decided_in_this_method": false}, "notes_on_the_results": {"notes": ["Every transition is moved up by 1.76 eV, which makes the least direct gap 2.26 eV, as in HSE06. That is also its band gap, to within 0.02 eV.", "The transition across r²SCAN's least direct gap, at the zone-boundary point k = (0, 1, 0.5), is weak: its Kane energy 2|p|²/m is 0.04 eV, as a mean over polarisations. No transition at that point up to 3.0 eV higher has a mean Kane energy of 1 eV. But absorption is strong just above that gap, so the transition across the least direct gap doesn't describe the edge.", "Some polarisation reaches 1 per μm at 2.26 eV, but from 4.06 to 4.44 eV none does, and only at 4.65 eV do they all. The first polarisation lies along a and the last at 25° from c, 66° apart. In between, the strongest absorption falls back to 0.00 per μm, at 2.58 eV.", "Up to 9 eV, the mean ε₂, smoothed by 0.1 eV, has 6 peaks, of which the lowest in energy and the most prominent are 9.4 at 2.3 eV, 0.23 at 3.7 eV, 1.2 at 6.9 eV and 0.85 at 7.5 eV.", "The mean index doesn't rise from 656 nm to 486, where it is 2.07 and 0.50, so it has no Abbe number.", "The mean indices, the absorption, its onsets and the efficiency are from n and k averaged over the three principal polarisations, whose permittivities are the eigenvalues of the complex tensor. The electronic permittivity is the mean of those eigenvalues in the static limit, and so needn't be the mean index squared.", "Sunlight (AM1.5G) offers 9.8 mA/cm² above the band gap of 2.25 eV, of which a film 500 nm thick on a mirror, with no reflection at its front, absorbs 5.0. With only the radiative loss of a perfect absorber with that gap, a film's efficiency would be 8.9%. That is as uncertain as the absorption near the edge.", "At photon energies where a polarisation has a negative ε₁ and an ε₂ under 0.05, it reflects light and hardly absorbs it, so its k counts as zero in the absorption, the onsets and the efficiency. That holds for a uniform film, and for these smeared lines, which have no far tails. Lines with tails could absorb much of that light, and so could a film of very fine grains, unless all three ε₁ are negative. Counting that k would raise the efficiency from 8.9 to 14.4%.", "The shift exceeds the gap that it corrects, so the strength of the absorption near the edge is uncertain. Where that absorption is strong, the index is uncertain too, even at long wavelengths. In a magnet one shift for all transitions is crude, and those within an ion's own shell, which colour many such crystals, are missing.", "The remaining notes are on the crystal's structure and ground state.", "The crystal's relaxation began in space group P312 with 9 atoms in the primitive cell, and didn't keep that symmetry.", "The magnetic order is undecided, since the lowest states are too close to rank with confidence.", "Without a U, the gap in r²SCAN of a compound with moments on an open d shell can be several times too narrow.", "The ground state leaves out spin–orbit coupling, which is strong on Ru, and can change or remove the moments, and with them the order and any gap."]}, "run_times": {"this_property": ["HSE06 single point with band energies (9 atoms, 48 k-points, bands at 5 k-points, spin-polarised): 48 s on 16 vCPUs (Intel Xeon).", "r²SCAN single point with independent-particle optics (9 atoms, 288 k-points, 144-point k-mesh for the optics, 79 bands, k·p interpolation between the k-points, spin-polarised): 40 s on 16 vCPUs (Intel Xeon).", "r²SCAN single point with independent-particle optics (9 atoms, 288 k-points, 1 k-point for the optics, 17 empty bands, spin-polarised): 28 s on 16 vCPUs (Intel Xeon).", "Together these used 31 vCPU-minutes."]}}